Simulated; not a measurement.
{"formula": "BaSnSi3O9", "space_group": "P-6c2", "property": "point defect", "of": {"defect": "Al on Si's site"}, "method": {"name": "r²SCAN supercell at one k-point, searched from several starting structures in PBEsol, relaxed in VASP, given its energies by single points in our DFT code, corrected for its size, and set against HSE06's band edges", "program": "VASP 6.6.1 for the supercells' structures, with our DFT code for their energies, our DFT code for the band edges and the permittivity, and pydefect 0.10.1 for the correction", "known_error": "Twenty-four acceptors' levels were 0.26 eV from measured ones on average, and mostly too deep, and localised holes were up to 0.8 eV too deep; formation energies were 0.5 eV off for Schottky and Frenkel pairs, nearly all in halides, and a like calculation of neutral oxygen vacancies was 0.8 eV off. All those tests but the oxygen vacancies' had VASP's energies for the supercells, and not our DFT code's. The cells weren't relaxed again in our DFT code, which would usually change the energies only slightly. A capture's relaxation and emission peak are more sensitive to that."}, "notes": ["Charges from +1 to −1 were calculated, in a supercell of 84 atoms whose images lie 9.9 Å apart. There, at one mean-value k-point, away from Γ, VASP relaxed nine defect structures with PBEsol, and then, with r²SCAN, the best at each charge that the defect held. A relaxation stops, often at its first step in the second functional, once it is predicted to gain under 4 meV more in the first or 8 meV in the second, and that gain is counted. One that runs out of steps may have up to 50 meV left. The size correction (after Kumagai and Oba) uses a static permittivity of 7.2 to 8.1 by axis.", "The remaining notes are on the crystal's structure and ground state.", "The gap in r²SCAN is typically 20 to 30% too narrow, by our tests."], "caution": "Some of these results are doubtful; see the notes after them.", "structure": {"cell": {"a": 6.753, "c": 9.888}, "sites": [["Ba", "2a", 0, 0, 0], ["Sn", "2c", "1/3", "2/3", 0], ["Si", "6k", 0.4479, 0.0503, 0.25], ["O", "6k", 0.4173, 0.2774, 0.25], ["O", "12l", 0.0873, 0.41, 0.1144]], "relaxed_in": "r²SCAN", "starting_structure": "a measured one from the Crystallography Open Database"}, "values": {"host_band_gap_eV": 5.8, "stable_charges": [0, -1], "further_charges_may_be_stable": true, "transition_levels": [{"charges": "0/-1", "above_valence_band_eV": 1.91, "below_conduction_band_eV": 3.89, "kind": "hole localised at the defect"}], "formation_energy_with_fermi_level_at_valence_band_top_eV": {"0": 1.81, "-1": 3.72}, "formation_energy_with_fermi_level_in_mid_gap_eV": 0.82, "growth_for_these_energies": {"favours_the_defect": "most", "chemical_potentials_from_elements_at_0_K_eV": {"Al": -6.89, "Si": -7.12}, "in_equilibrium_with": ["O₂ gas at 1000 K and 1 bar", "solid SnO₂ from the Materials Project", "solid BaSiO₃ from the Materials Project", "solid BaAl₂Si₂O₈ from the Materials Project"]}, "unpaired_electrons": {"0": 1, "-1": 0}, "capture_of_a_carrier": {"charge_before": 0, "captures": "electron", "zero_phonon_line_eV": 3.89, "relaxation_energy_eV": 1.34, "mean_phonon_energy_meV": 63, "huang_rhys_factor": 21.2, "classical_barrier_to_nonradiative_capture_eV": 1.21, "emission_peak_if_radiative_eV": 2.55, "emission_width_at_300_K_eV": 0.75}}, "ground_state": {"method": "r²SCAN", "program": "our DFT code", "energy_above_hull_meV_per_atom": 0, "magnetic_order": "none"}, "notes_on_the_results": {"notes": ["Aligned by the mean electrostatic potential, HSE06's valence-band top lies 0.86 eV below r²SCAN's, and its conduction-band bottom 0.29 eV above r²SCAN's, whose gap is 4.65 eV with the supercell's settings. These values leave out spin–orbit coupling, which hardly changes the ground state's gap. Unless it is said below, a deep level stays put while those edges move, so its depth changes by that edge's shift.", "The formation energies and levels are from single points in our DFT code with r²SCAN, at the same k-point, on the structures that VASP relaxed: the perfect cell's and the defect's at charges of +1, 0 and −1, and also as the trapped hole distorts it. The elements' energies are our DFT code's too, as the chemical potentials are. The structures, the spins, the orbitals that decide which states count and the relaxation that follows a capture are VASP's. So are r²SCAN's own gap and band edges above, and the energy by which the perfect crystal traps a carrier, which therefore compares only roughly with the energies here.", "At the level (0/−1) the hole is localised on a single O (one with 1 Al, 1 Ba and 1 Sn neighbours). Its energy is taken from the orbital that it empties, in the distorted cell with that orbital filled, since r²SCAN would spread it out, and moves with the valence-band top from r²SCAN to HSE06. It isn't known whether the defect can turn positive, since no starting structure put a second hole into the first one's distortion.", "At a charge of −1, it has 4 O at 1.72 to 1.76 Å, where Si had 4 O at 1.61 to 1.65 Å. At a charge of 0 the defect has the localised hole. 81% of its orbital is on one O, with 8% on another O nearby. The first O's bond to Al, of 1.72 Å, lengthens by 0.08 Å, its bond to Sn, of 1.97 Å, lengthens by 0.13 Å, and its bond to Ba, of 2.62 Å, lengthens by 0.24 Å.", "At a charge of 0 the defect can capture an electron from the conduction-band bottom, which frees 3.89 eV. The atoms then move, by 3.2 amu^½ Å in mass-weighted distance, and give 1.34 eV to phonons, so the emission peaks at 2.55 eV. Of that relaxation, 0.42 eV is the correction for the cell's size, mostly for the ions' polarisation beyond it. The motion and its forces are only those within the cell. By the forces that set off that motion, the phonons' mean energy is 63 meV, and so the Huang–Rhys factor is 21. That makes the band 0.69 eV wide at half its height in the cold, and 0.75 eV at 300 K. The two states' parabolas cross 1.2 eV up, which is the classical barrier to capture without light. Any error in HSE06's gap passes into these energies. Stiff modes rule the phonons' mean energy, so the Huang–Rhys factor is a lower bound. The electron is taken from its band's edge, though by this method it first traps itself in this crystal, by 0.31 eV, which would lower the zero-phonon line by as much. In our tests in GaN, this method's emission peaks were 0.15 to 0.9 eV too low.", "By this method a hole also traps itself in the perfect crystal, by 0.74 eV, so no more than the rest of its depth binds it to the defect.", "With the Fermi level at the valence-band top, the formation energy is 2.83 eV at a charge of +1. By these runs that charge is never stable, and in a larger cell the defect may not keep it.", "O₂ is taken as no richer than at 1000 K and 1 bar, and all else is at 0 K. With the Fermi level less than 2.08 eV below the conduction-band bottom its energy is below zero, so it would form until it had pushed the Fermi level back.", "Only the nearest neighbours are listed, so longer bonds may be left out. HSE06 often makes so wide a gap too narrow, by a few tenths of an eV or, in the widest, by over 2 eV, so levels may lie further from one edge or both than is given, and one just inside the true gap may be missed. The edges' error also passes into the formation energies of charged states, and of those with a shallow or localised carrier."]}, "run_times": {"this_property": ["Our DFT code, r²SCAN single point (28 atoms, 48 k-points): 6 s on 16 vCPUs (AMD EPYC).", "Our DFT code, r²SCAN single point, 5 runs (84 atoms, 1 k-point): from 24 s to 2.9 min (spin-polarised) on 4 vCPUs (Intel Xeon), summing to 8.4 min.", "Our DFT code, HSE06 single point with band energies (28 atoms, 18 k-points, bands at 1 k-point): 85 s on 16 vCPUs (AMD EPYC).", "Our DFT code, r²SCAN single point with band energies, 2 runs (28 atoms, 75 k-points): 21 s (bands at 4 k-points) and 54 s (bands at 13 k-points) on 4 vCPUs.", "Our DFT code, r²SCAN DFPT Γ-point phonons, permittivity and Born charges with their ground state (28 atoms, 48 k-points, further k-points of its own for the field's response): 3.0 min on 4 vCPUs (AMD EPYC 9R45).", "pydefect, finite-size charge corrections, 17 runs: 2 to 4 s each on 4 vCPUs (AMD EPYC), summing to 56 s.", "Its runs, timed or not, include those on the perfect crystal, and any on an element, but not those behind its hull of competing phases."]}}